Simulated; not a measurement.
{"material": "amorphous Si₆₄H₃₆ at 1.839 g/cm³", "family": "covalent amorphous films", "design": {"base": "Si", "second": "H", "second_percent": 36, "third": null, "third_percent": 0, "fourth": null, "fourth_percent": 0, "packing": 86}, "nominal_atomic_percent": {"H": 36.0, "Si": 64.0}, "method": "One cell of this glass, which learned potentials quenched from the melt and DFT then relaxed. One cell's values scatter about the glass's. Springs hindered gas molecules from forming while it was hot, and where there is Si they also hinder any O from bonding to C or H. The density is an input. So fast a quench leaves far more dangling bonds than a real film has, and the composition may really crystallise or unmix. VASP then calculated the cells in r²SCAN+rVV10 at one k-point, without spin. A cell counts as relaxed if no force is over 0.15 eV/Å. A learned potential proposes how the ions follow a strain or a field, and directions in which it slides are pinned. That can leave one cell's modulus a fifth too high. The moduli are Voigt's averages, an upper bound. Neighbours are counted within 0.4 Å of the sum of their covalent radii but not across four-membered rings, and their means are over the atoms other than hydrogen. The mean bond length averages each kind of bond's median, and leaves out bonds to hydrogen. The formation energy is from the elements' crystals and molecules, whose runs had their own cutoff and k-meshes, with no correction. The electrons' responses are plain r²SCAN's. The spectrum is of independent electrons on a finer mesh, with the empty bands raised by HSE06's shift. The index is at 633 nm, from ε∞ in a finite field, with that spectrum's dispersion. A defect's absorption can pull a cell's index below √ε∞.", "check_against_measurements": {"summary": "Against measurements on deposited films, at their measured densities, this method's mean error, and its root-mean-square error in a change, were: Young's modulus 15% high and 31% (9 cases, and 4 with no value); index 31% high and 76% (10 cases, and 7 with no value); dielectric constant κ 4% low and 23% (13 cases, and 1 with no value). Over amorphous materials of all sorts, they were 1% high and 2% for 50 bond lengths, and 1% high and 13% for 53 coordination numbers. The index did no better than predicting no change. No formation energy or thermal conductivity was compared.", "properties": {"Young's modulus": {"bar": "missed, with an error in a change of 31%, against a bar of 22% and 143% for predicting no change", "least_change_taken_as_resolved": "37%"}, "dielectric constant κ": {"bar": "missed, with an error in a change of 23%, against a bar of 15% and 40% for predicting no change", "least_change_taken_as_resolved": "27%"}, "mean bond length": {"bar": "missed, with an error in a change of 2.7% among films, against a bar of 2% and 22% for predicting no change", "least_change_taken_as_resolved": "4%"}, "mean coordination number": {"bar": "missed, with an error in a change of 13% (15% among films), against a bar of 10% and 69% for predicting no change", "least_change_taken_as_resolved": "17%"}}, "failed": {"refractive index": "an error in a change of 76%, against a bar of 3.5% and 18% for predicting no change"}}, "atoms_in_the_cell": {"H": 48, "Si": 86}, "density_g_per_cm3": 1.839, "youngs_modulus_gpa": 52.431, "mean_coordination": 4.0, "mean_bond_length_angstrom": 2.345, "formation_energy_ev_per_atom": 0.193, "pressure_gpa": 0.573, "static_dielectric_constant": 9.689, "refractive_index": 3.233, "bulk_modulus_gpa": 34.721, "shear_modulus_gpa": 21.001, "electronic_dielectric_constant": 8.485, "hse06_gap_between_levels_at_gamma_ev": 1.275, "failures": [], "structure_from_the_learned_potential": {"cubic_cell_side_angstrom": 13.054, "positions_angstrom": {"H": [[6.719, 8.24, 2.027], [1.387, 8.289, 8.457], [9.951, 8.501, 3.417], [0.996, 3.359, 8.334], [8.6, 7.879, 0.639], [9.912, 9.828, 5.564], [0.619, 5.707, 8.322], [1.933, 0.301, 10.906], [11.993, 4.349, 11.05], [10.124, 2.924, 12.904], [1.582, 6.808, 5.847], [7.671, 1.506, 11.961], [2.302, 2.013, 7.27], [8.498, 4.589, 3.783], [8.507, 6.642, 2.627], [4.898, 12.795, 9.276], [12.95, 10.603, 5.184], [8.794, 0.315, 3.334], [6.697, 3.44, 4.516], [1.061, 2.016, 12.559], [7.692, 1.993, 2.191], [0.323, 12.995, 12.773], [10.158, 11.131, 11.747], [9.633, 1.12, 11.324], [10.388, 6.133, 6.553], [12.105, 3.443, 6.397], [12.29, 13.024, 6.41], [10.373, 8.92, 0.271], [0.441, 3.75, 3.389], [3.864, 1.708, 10.489], [2.538, 3.992, 2.728], [9.446, 3.786, 1.938], [2.341, 10.633, 5.339], [10.21, 1.909, 4.449], [6.641, 12.027, 1.384], [12.065, 5.662, 3.908], [1.049, 2.879, 5.409], [9.606, 12.018, 1.478], [1.157, 11.583, 8.248], [1.351, 12.223, 6.35], [8.634, 10.945, 3.948], [10.324, 1.747, 2.062], [8.695, 7.546, 4.91], [11.642, 12.38, 4.351], [12.738, 7.668, 9.835], [12.093, 8.882, 6.496], [10.992, 10.8, 7.113], [6.901, 12.281, 3.854]], "Si": [[0.265, 8.969, 12.647], [2.231, 2.055, 5.786], [11.467, 12.749, 9.418], [5.851, 12.308, 0.149], [1.634, 7.936, 4.873], [2.164, 8.53, 0.95], [11.79, 1.545, 1.966], [6.028, 6.476, 4.496], [10.74, 3.253, 9.473], [2.255, 12.832, 5.346], [8.541, 2.421, 9.073], [6.366, 2.364, 1.623], [12.874, 5.304, 11.81], [6.487, 4.65, 1.262], [6.265, 10.935, 11.45], [4.713, 6.243, 9.19], [4.718, 1.424, 3.021], [5.637, 4.192, 9.8], [1.176, 10.296, 10.967], [9.08, 12.806, 6.47], [9.084, 5.808, 7.215], [12.006, 5.1, 0.903], [1.632, 4.662, 8.637], [6.127, 8.568, 11.798], [2.601, 12.103, 11.359], [1.564, 7.051, 2.717], [1.965, 4.992, 10.985], [4.204, 5.073, 4.988], [5.418, 12.34, 3.845], [1.786, 2.603, 0.674], [11.066, 1.371, 10.985], [7.61, 5.548, 3.078], [3.133, 6.958, 10.764], [2.714, 10.618, 1.883], [4.48, 11.62, 10.097], [3.319, 9.526, 5.126], [3.535, 12.228, 0.423], [9.887, 4.199, 0.584], [12.003, 0.484, 12.964], [4.104, 7.623, 12.831], [0.062, 3.394, 2.003], [7.707, 11.579, 9.712], [7.687, 9.5, 8.592], [3.136, 5.346, 2.89], [4.718, 2.623, 11.294], [4.523, 10.163, 3.243], [11.399, 8.598, 3.088], [7.818, 4.214, 10.416], [7.65, 7.28, 5.947], [7.342, 2.474, 5.442], [7.568, 0.402, 8.227], [11.058, 11.815, 1.184], [7.984, 5.059, 12.598], [4.546, 12.468, 5.989], [8.786, 3.5, 6.975], [9.559, 5.453, 9.496], [1.566, 12.346, 3.12], [8.967, 1.102, 4.574], [3.302, 3.934, 12.586], [2.78, 0.867, 1.832], [4.384, 5.556, 0.907], [5.749, 1.345, 6.776], [5.465, 8.08, 2.83], [11.151, 0.438, 7.244], [12.334, 6.513, 2.708], [9.929, 11.22, 10.273], [11.64, 9.753, 7.938], [8.144, 7.399, 12.366], [12.704, 9.156, 4.986], [4.322, 2.707, 4.999], [5.183, 3.372, 7.697], [2.265, 8.749, 9.577], [12.256, 7.419, 11.228], [8.745, 10.729, 5.411], [0.058, 11.15, 9.156], [6.306, 1.43, 12.558], [5.933, 8.216, 9.498], [4.249, 9.707, 8.844], [11.036, 2.779, 7.205], [3.633, 5.073, 7.36], [9.872, 9.073, 9.269], [11.511, 9.588, 0.953], [9.956, 7.374, 10.818], [12.286, 12.614, 3.028], [7.061, 9.493, 6.4], [4.847, 10.221, 6.688]]}}, "structure_relaxed_by_dft": {"cubic_cell_side_angstrom": 13.054, "positions_angstrom": {"H": [[6.769, 8.33, 2.082], [1.389, 8.382, 8.467], [9.889, 8.551, 3.329], [0.836, 3.389, 8.369], [8.632, 7.811, 0.703], [9.911, 9.781, 5.639], [0.347, 5.729, 8.41], [2.016, 0.32, 10.836], [12.003, 4.366, 11.094], [10.145, 2.91, 12.858], [1.513, 6.872, 5.786], [7.685, 1.582, 11.989], [2.148, 2.079, 7.237], [8.352, 4.5, 3.853], [8.532, 6.56, 2.681], [5.057, 12.763, 9.333], [12.759, 10.607, 5.291], [8.752, 0.335, 3.371], [6.623, 3.366, 4.688], [1.112, 1.991, 12.537], [7.69, 1.967, 2.061], [0.429, 12.957, 12.837], [10.671, 10.766, 11.494], [9.713, 1.012, 11.382], [10.365, 6.025, 6.556], [12.042, 3.484, 6.36], [12.385, 13.04, 6.37], [10.356, 8.944, 0.244], [0.494, 3.838, 3.327], [3.851, 1.678, 10.356], [2.556, 4.054, 2.753], [9.402, 3.766, 1.918], [2.301, 10.667, 5.38], [10.153, 1.971, 4.479], [6.703, 12.217, 1.418], [12.103, 5.682, 3.891], [0.991, 2.857, 5.279], [9.645, 12.098, 1.474], [1.203, 11.428, 8.167], [1.366, 12.309, 6.381], [8.672, 10.911, 3.945], [10.392, 1.784, 2.031], [8.757, 7.497, 4.982], [11.614, 12.452, 4.352], [12.718, 7.737, 9.817], [11.845, 8.55, 6.125], [10.91, 10.784, 7.226], [6.915, 12.288, 3.884]], "Si": [[0.27, 9.015, 12.656], [2.202, 2.121, 5.744], [11.564, 12.808, 9.376], [5.902, 12.363, 0.164], [1.576, 8.001, 4.81], [2.178, 8.581, 0.939], [11.863, 1.592, 1.952], [5.991, 6.604, 4.494], [10.759, 3.207, 9.491], [2.302, 12.869, 5.37], [8.564, 2.395, 9.151], [6.329, 2.37, 1.589], [12.87, 5.346, 11.831], [6.447, 4.662, 1.288], [6.353, 10.889, 11.541], [4.656, 6.199, 9.126], [4.761, 1.493, 3.13], [5.692, 4.147, 9.46], [1.266, 10.343, 11.03], [9.149, 12.774, 6.477], [9.067, 5.769, 7.262], [11.95, 5.123, 0.891], [1.433, 4.724, 8.641], [6.15, 8.525, 11.818], [2.701, 12.159, 11.37], [1.535, 7.106, 2.664], [1.934, 5.02, 10.961], [4.117, 5.274, 4.973], [5.429, 12.358, 3.879], [1.854, 2.627, 0.618], [11.128, 1.35, 11.018], [7.55, 5.534, 3.136], [3.141, 6.964, 10.769], [2.724, 10.683, 1.869], [4.593, 11.596, 10.145], [3.273, 9.562, 5.096], [3.589, 12.315, 0.456], [9.849, 4.167, 0.557], [12.109, 0.473, 12.979], [4.11, 7.642, 12.842], [0.124, 3.456, 1.944], [7.844, 11.453, 9.825], [7.634, 9.455, 8.584], [3.122, 5.434, 2.834], [4.739, 2.64, 11.075], [4.523, 10.211, 3.24], [11.351, 8.611, 3.044], [7.758, 4.2, 10.416], [7.656, 7.263, 5.973], [7.245, 2.34, 5.578], [7.746, 0.291, 8.372], [11.091, 11.842, 1.191], [7.924, 5.025, 12.598], [4.577, 12.429, 6.025], [8.742, 3.439, 7.038], [9.574, 5.385, 9.545], [1.592, 12.393, 3.137], [8.931, 1.123, 4.615], [3.361, 3.929, 12.461], [2.827, 0.944, 1.892], [4.359, 5.551, 0.84], [5.869, 1.043, 7.111], [5.426, 8.111, 2.73], [11.229, 0.446, 7.187], [12.31, 6.539, 2.679], [10.12, 11.087, 10.142], [11.472, 9.949, 8.317], [8.146, 7.362, 12.425], [12.596, 9.161, 4.973], [4.297, 2.952, 5.046], [4.894, 3.144, 7.419], [2.28, 8.767, 9.607], [12.283, 7.46, 11.221], [8.769, 10.707, 5.416], [0.172, 11.22, 9.228], [6.275, 1.483, 12.474], [5.913, 8.156, 9.506], [4.274, 9.702, 8.871], [11.029, 2.782, 7.204], [3.422, 5.091, 7.366], [9.765, 8.748, 9.122], [11.496, 9.608, 0.936], [9.966, 7.307, 10.892], [12.301, 12.664, 3.047], [7.047, 9.49, 6.379], [4.815, 10.173, 6.685]]}}, "run_times": ["melt and quenches on learned NEPs in LAMMPS, and an anneal on PET-MAD-S 1.6, 6 runs (133 to 134 atoms): 4,980 to 7,596 s each on 4 vCPUs (AMD EPYC).", "r²SCAN+rVV10 relaxation in VASP, 6 runs (133 to 134 atoms): 266 to 531 s each on 16 vCPUs (AMD EPYC, Intel Xeon).", "r²SCAN response to a field in VASP, 3 runs (133 to 134 atoms): 1,131 to 1,283 s each on 16 vCPUs (AMD EPYC).", "r²SCAN+rVV10 force constants in VASP, 3 runs (133 to 134 atoms): 343 to 881 s each on 16 vCPUs (AMD EPYC, Intel Xeon).", "r²SCAN+rVV10 elastic constants in VASP, 6 runs (133 to 134 atoms): 527 to 1,248 s each on 16 vCPUs (AMD EPYC, Intel Xeon).", "HSE06 levels in VASP, 4 runs (133 to 134 atoms): 91 to 101 s each on 16 vCPUs (AMD EPYC, Intel Xeon).", "r²SCAN optical spectrum in VASP, 4 runs (133 to 134 atoms): 318 to 382 s each on 16 vCPUs (AMD EPYC, Intel Xeon).", "r²SCAN response to a field in VASP, with no result: 62 s on 16 vCPUs (AMD EPYC)."]}